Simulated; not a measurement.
{"formula": "BaAgScSe3", "space_group": "P2_1/m", "property": "band gap", "method": {"name": "HSE06, without phonons or spin–orbit coupling, but for the values that name the coupling", "program": "dft", "known_error": "In our tests on 80 compounds of Cu or Ag, HSE06 missed the measured gap by 0.35 eV on average, and was usually too narrow."}, "notes": ["Coordinates of k are in the reciprocal axes of the conventional cell."], "structure": {"cell": {"a": 8.223, "b": 4.133, "c": 9.457, "beta": 107.6}, "sites": [["Ag", "2e", 0.0871, 0.25, 0.0933], ["Ba", "2e", 0.2249, 0.25, 0.7607], ["Sc", "2e", 0.6813, 0.25, 0.6533], ["Se", "2e", 0.1038, 0.25, 0.3732], ["Se", "2e", 0.544, 0.25, 0.3568], ["Se", "2e", 0.7278, 0.25, 0.9533]], "relaxed_in": "r²SCAN+rVV10", "starting_structure": "a calculated one from the Alexandria database"}, "values": {"band_gap_eV": 1.41, "gap_type": "indirect", "valence_top_at": "Γ", "conduction_bottom_at": "zone-boundary point k = (0, 0, 0.5)", "least_direct_gap_eV": 1.53, "least_direct_gap_at": "Γ", "band_gap_with_spin_orbit_eV": 1.38}, "ground_state": {"method": "r²SCAN+rVV10", "program": "dft", "energy_above_hull_meV_per_atom": 0, "band_gap_eV": 0.89, "magnetic_order": "none"}, "notes_on_the_results": {"notes": ["The gap with spin–orbit coupling is HSE06's, less the 0.03 eV that the coupling takes from the gap in r²SCAN on this structure."]}, "run_times": {"this_property": ["HSE06 single point with band energies (12 atoms, 48 k-points, bands at 2 k-points): 41 s on 16 vCPUs (AMD EPYC).", "r²SCAN single point, 2 runs (12 atoms): 12 s (36 k-points) and 22 s (120 k-points) on 4 vCPUs (AMD EPYC).", "r²SCAN single point with band energies (12 atoms, 80 k-points, bands at 141 k-points): 20 s on 16 vCPUs (AMD EPYC).", "r²SCAN single point with band energies (12 atoms, 80 k-points, bands at 21 k-points): 25 s on 4 vCPUs (AMD EPYC).", "r²SCAN+SOC single point with band energies (12 atoms, 48 k-points, with a search for the band edges over many further k-points): 22 s on 16 vCPUs (AMD EPYC).", "Together these used 26 vCPU-minutes.", "Of these, the runs added for a study of the band edges with spin–orbit coupling (methods run: r²SCAN, r²SCAN+SOC) used 15 vCPU-minutes.", "A calculation may also rest on runs that weren't added for it."]}}